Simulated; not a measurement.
{"material": "amorphous Ta₄₃Zr₂₈Y₂₄Hf₅ oxide", "family": "amorphous high-κ oxides", "design": {"base": "Ta", "second": "Hf", "second_percent": 5, "third": "Zr", "third_percent": 28, "fourth": "Y", "fourth_percent": 24, "nitrogen": 0}, "nominal_atomic_percent": {"Hf": 1.62, "O": 67.69, "Ta": 13.89, "Y": 7.75, "Zr": 9.05}, "method": "One cell of this glass, which learned potentials quenched from the melt and DFT then relaxed. One cell's values scatter about the glass's. Springs kept the hot anions from pairing. So fast a quench leaves more disorder than a real glass has, and the composition may really crystallise or unmix. VASP then calculated the cells in r²SCAN+rVV10 at one k-point, without spin. A cell counts as relaxed if no force is over 0.15 eV/Å. A learned potential proposes how the ions follow a strain or a field, and directions in which it slides are pinned. That can leave one cell's modulus a fifth too high. The moduli are Voigt's averages, an upper bound. Neighbours are counted within 1.32 times the cation's usual distance to its three nearest anions, and their means are over the cations. The mean bond length averages each kind of bond's median. The formation energy is from the elements' crystals and molecules, whose runs had their own cutoff and k-meshes, with no correction. The electrons' responses are plain r²SCAN's. The spectrum is of independent electrons on a finer mesh, with the empty bands raised by HSE06's shift. Tauc's line is fitted where α is 30,000 to 200,000 per cm, and no gap is given where it ends well below the cells' lowest transitions. The index is at 633 nm, from ε∞ in a finite field, with that spectrum's dispersion.", "check_against_measurements": {"summary": "Against measurements on dense films and bulk glasses of oxides and oxynitrides, this method's mean error, and its root-mean-square error in a change, were: density 1% low and 5% (45 cases); Young's modulus 18% low and 21% (29 cases); index 1% high and 3% (34 cases); dielectric constant κ 3% low and 37% (76 cases); Tauc gap 13% low and 23% (31 cases, and 1 with no value). Over amorphous materials of all sorts, they were 1% high and 2% for 50 bond lengths, and 1% high and 13% for 53 coordination numbers. No formation energy or thermal conductivity was compared.", "properties": {"density": {"bar": "met", "least_change_taken_as_resolved": "12%"}, "Young's modulus": {"bar": "missed, with an error in a change of 21% (23% among films), against a bar of 11% and 64% for predicting no change", "least_change_taken_as_resolved": "26%"}, "refractive index": {"bar": "missed, with an error in a change of 4.1% among films, against a bar of 3.5% and 19% for predicting no change", "least_change_taken_as_resolved": "7%"}, "dielectric constant κ": {"bar": "missed, with an error in a change of 37% (45% among films), against a bar of 15% and 90% for predicting no change", "least_change_taken_as_resolved": "57%"}, "Tauc gap": {"bar": "missed, with an error in a change of 23%, against a bar of 9% and 39% for predicting no change", "least_change_taken_as_resolved": "26%"}, "mean bond length": {"bar": "missed, with an error in a change of 2.7% among films, against a bar of 2% and 22% for predicting no change", "least_change_taken_as_resolved": "4%"}, "mean coordination number": {"bar": "missed, with an error in a change of 13% (15% among films), against a bar of 10% and 69% for predicting no change", "least_change_taken_as_resolved": "17%"}}}, "atoms_in_the_cell": {"Hf": 2, "O": 69, "Ta": 14, "Y": 8, "Zr": 9}, "density_g_per_cm3": 6.662, "youngs_modulus_gpa": 115.975, "mean_coordination": 6.273, "mean_bond_length_angstrom": 2.133, "formation_energy_ev_per_atom": -3.419, "static_dielectric_constant": 19.445, "refractive_index": 2.077, "tauc_gap_ev": 4.958, "bulk_modulus_gpa": 104.33, "shear_modulus_gpa": 44.106, "electronic_dielectric_constant": 4.163, "hse06_gap_between_levels_at_gamma_ev": 4.783, "failures": [], "structure_from_the_learned_potential": {"cubic_cell_side_angstrom": 11.211, "positions_angstrom": {"Hf": [[4.328, 3.172, 7.266], [6.695, 6.519, 0.718]], "O": [[8.046, 5.167, 1.534], [4.136, 1.79, 10.991], [5.611, 4.699, 6.778], [0.961, 3.138, 6.798], [2.143, 10.695, 5.613], [5.198, 3.765, 9.104], [9.502, 7.575, 5.827], [5.793, 1.927, 6.075], [2.11, 0.215, 11.199], [0.644, 6.178, 4.11], [10.081, 4.117, 9.992], [7.705, 3.529, 8.127], [11.169, 1.088, 4.194], [0.721, 5.98, 1.072], [5.641, 5.751, 2.51], [3.244, 5.76, 4.884], [1.388, 5.317, 9.659], [4.581, 10.28, 5.232], [1.17, 3.613, 4.184], [11.099, 5.275, 7.545], [3.487, 1.093, 3.826], [2.128, 8.518, 0.697], [5.521, 7.117, 5.079], [3.326, 1.351, 7.155], [3.636, 3.198, 5.259], [0.848, 9.533, 3.682], [4.885, 7.374, 0.252], [3.434, 8.233, 3.305], [1.66, 6.882, 6.906], [3.928, 8.685, 7.408], [2.885, 5.801, 2.262], [7.494, 5.838, 10.103], [9.993, 4.537, 5.16], [4.376, 10.684, 1.834], [1.032, 2.329, 9.68], [10.051, 2.324, 7.991], [4.221, 9.65, 10.235], [10.612, 4.179, 2.284], [2.027, 3.075, 1.574], [5.447, 6.778, 8.58], [7.438, 10.477, 1.231], [6.321, 3.694, 4.157], [8.721, 2.257, 5.212], [10.367, 9.516, 1.527], [8.493, 2.55, 2.619], [0.226, 10.032, 10.161], [7.704, 6.109, 7.125], [4.765, 2.709, 2.407], [6.747, 1.553, 9.62], [2.105, 7.824, 9.47], [9.368, 0.533, 9.957], [10.42, 7.411, 9.554], [5.324, 10.79, 7.752], [2.29, 10.412, 8.506], [8.106, 0.317, 7.391], [7.972, 6.016, 4.447], [6.551, 8.208, 1.984], [8.591, 7.645, 0.612], [7.648, 8.984, 4.413], [2.974, 4.639, 7.352], [6.895, 9.186, 10.204], [6.412, 0.75, 3.716], [9.067, 10.984, 3.16], [5.78, 4.386, 0.363], [6.776, 1.986, 0.995], [10.827, 1.049, 1.324], [1.807, 0.131, 2.439], [6.93, 8.779, 7.021], [9.842, 7.386, 2.925]], "Ta": [[3.496, 10.575, 7.033], [9.912, 6.361, 4.531], [7.371, 7.539, 5.632], [4.986, 2.285, 4.337], [7.657, 0.833, 2.353], [1.256, 4.504, 2.451], [0.74, 6.73, 8.63], [2.215, 9.724, 10.31], [8.405, 1.574, 8.623], [11.136, 10.969, 2.753], [4.252, 6.545, 3.546], [5.664, 2.684, 10.659], [6.713, 5.25, 8.491], [0.06, 3.581, 8.657]], "Y": [[9.33, 9.19, 10.43], [0.882, 7.812, 2.41], [2.803, 6.52, 11.2], [4.011, 6.567, 6.859], [6.646, 10.893, 5.879], [7.705, 4.005, 5.865], [1.825, 1.697, 5.424], [9.832, 5.601, 0.309]], "Zr": [[8.462, 8.885, 2.428], [0.152, 0.824, 10.649], [5.511, 9.441, 0.665], [3.08, 10.203, 3.81], [6.702, 3.854, 2.182], [5.609, 8.941, 8.657], [1.389, 4.954, 5.968], [10.075, 2.808, 3.98], [3.27, 1.346, 1.601]]}}, "structure_relaxed_by_dft": {"cubic_cell_side_angstrom": 11.127, "positions_angstrom": {"Hf": [[4.304, 3.103, 7.225], [6.627, 6.484, 0.676]], "O": [[7.98, 5.166, 1.536], [4.092, 1.794, 10.835], [5.576, 4.649, 6.729], [0.807, 3.068, 6.799], [2.106, 10.599, 5.552], [5.245, 3.753, 9.012], [9.446, 7.521, 5.766], [5.754, 1.922, 6.046], [2.059, 0.272, 11.016], [0.648, 6.105, 4.041], [10.039, 4.034, 9.954], [7.807, 3.44, 8.07], [11.112, 1.087, 4.079], [0.7, 5.936, 1.041], [5.583, 5.699, 2.478], [3.205, 5.712, 4.859], [1.359, 5.296, 9.576], [4.561, 10.28, 5.157], [1.143, 3.567, 4.192], [11.02, 5.243, 7.531], [3.35, 1.138, 3.759], [2.08, 8.479, 0.654], [5.484, 7.065, 5.058], [3.274, 1.327, 7.128], [3.589, 3.16, 5.251], [0.834, 9.489, 3.611], [4.804, 7.315, 0.237], [3.425, 8.193, 3.246], [1.618, 6.861, 6.786], [3.929, 8.593, 7.312], [2.842, 5.784, 2.246], [7.545, 5.756, 10.031], [9.954, 4.505, 5.196], [4.317, 10.643, 1.824], [1.341, 2.516, 9.792], [10.334, 1.925, 8.524], [4.177, 9.611, 10.147], [10.481, 4.218, 2.339], [1.978, 3.085, 1.584], [5.428, 6.69, 8.556], [7.32, 10.382, 1.238], [6.227, 3.664, 4.138], [8.699, 2.198, 5.251], [10.272, 9.434, 1.461], [8.417, 2.559, 2.658], [0.195, 10.026, 9.983], [7.673, 6.041, 7.069], [4.734, 2.674, 2.355], [6.682, 1.502, 9.499], [2.132, 7.742, 9.365], [9.098, 0.396, 10.066], [10.323, 7.412, 9.441], [5.305, 10.711, 7.695], [2.237, 10.292, 8.374], [8.159, 0.303, 7.345], [7.898, 5.939, 4.397], [6.456, 8.123, 2.006], [8.493, 7.602, 0.607], [7.586, 8.927, 4.385], [2.894, 4.547, 7.338], [6.816, 9.049, 10.171], [6.355, 0.759, 3.687], [9.001, 10.89, 3.13], [5.748, 4.379, 0.335], [6.788, 2.0, 0.954], [10.719, 1.036, 1.165], [1.79, 0.094, 2.298], [6.916, 8.715, 7.001], [9.764, 7.328, 2.874]], "Ta": [[3.48, 10.476, 6.94], [9.821, 6.29, 4.469], [7.328, 7.484, 5.611], [4.912, 2.233, 4.28], [7.611, 0.825, 2.33], [1.222, 4.526, 2.469], [0.709, 6.75, 8.517], [2.165, 9.682, 10.203], [8.406, 1.53, 8.625], [11.045, 10.912, 2.611], [4.228, 6.512, 3.529], [5.655, 2.647, 10.581], [6.689, 5.197, 8.451], [0.272, 3.605, 8.729]], "Y": [[9.217, 9.201, 10.355], [0.859, 7.771, 2.363], [2.766, 6.433, 11.1], [3.97, 6.475, 6.828], [6.652, 10.843, 5.846], [7.623, 3.943, 5.829], [1.764, 1.664, 5.418], [9.725, 5.583, 0.279]], "Zr": [[8.367, 8.807, 2.399], [0.088, 0.928, 10.347], [5.417, 9.372, 0.691], [3.025, 10.154, 3.722], [6.658, 3.846, 2.181], [5.566, 8.881, 8.611], [1.322, 4.904, 5.931], [10.019, 2.795, 3.98], [3.182, 1.378, 1.504]]}}, "run_times": ["melt and quench on the learned potential PET-MAD-S 1.6 (with VASP's single points, to correct its pressure), 6 runs (99 to 102 atoms): 7,761 to 8,433 s each on 4 vCPUs (AMD EPYC).", "r²SCAN+rVV10 relaxation in VASP, 6 runs (99 to 102 atoms): 374 to 1,901 s each on 16 vCPUs (AMD EPYC, Intel Xeon).", "r²SCAN response to a field in VASP, 4 runs (99 to 102 atoms): 1,719 to 2,940 s each on 16 vCPUs (AMD EPYC, Intel Xeon).", "r²SCAN+rVV10 force constants in VASP, 4 runs (99 to 102 atoms): 494 to 948 s each on 16 vCPUs (AMD EPYC, Intel Xeon).", "r²SCAN+rVV10 elastic constants in VASP, 6 runs (99 to 102 atoms): 840 to 1,404 s each on 16 vCPUs (AMD EPYC, Intel Xeon).", "HSE06 levels in VASP, 4 runs (99 to 102 atoms): 278 to 382 s each on 16 vCPUs (AMD EPYC, Intel Xeon).", "r²SCAN optical spectrum in VASP, 4 runs (99 to 102 atoms): 742 to 1,134 s each on 16 vCPUs (AMD EPYC, Intel Xeon)."]}